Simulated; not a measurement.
{"material": "amorphous SiO₂/largely crystalline HfO₂ with an oxide layer of 75% Li and 25% Dy", "family": "dipole layers between amorphous silica and largely crystalline hafnia", "design": {"dopant": "Li", "codopant": "Dy", "share": 25}, "added_cations_1e14_per_cm2": {"Dy": 1.81, "Li": 5.44}, "method": "Learned potentials made this structure. NEP89 quenched the two films, and PET-MAD relaxed them, and then, with every mass set to 25 u, melted the middle of the stack at 5000 K, held it at 3200 K for 4.5 ps, cooled it to 1400 K in 9 ps and then to 100 K, and relaxed it. r²SCAN in our DFT code at 500 eV (PAW, Γ point, dipole correction) then relaxed it for up to 12 steps, towards 0.12 eV/Å. Atoms tagged 0 stayed where the potentials put them, and those tagged 2 moved as one body. The undoped stacks' and crystalline oxides' values were calculated beforehand in our DFT code, with the same PAW files. A threshold shift is the vacuum step of a blank, which is the same stack with a layer of HfO₂, less this stack's. The learned potential is poor for open 4f shells, so it melted Y in place of Dy, and only the DFT relaxation tells the two apart. There Dy is trivalent, with its 4f electrons held in the core, so their levels are left out of the gap.", "check_against_measurements": "This method missed its check: for six elements, differences between mean shifts were 0.32 V off, where 0.25 was allowed and predicting no change gives 0.44. That supports a large change's direction, and not its size. The other quantities are unchecked. Measured with Dy alone, in other stacks: about −0.25 V from a 1 nm cap, of which an unknown share reached the interface (Van Elshocht et al., Journal of Vacuum Science and Technology B 27, 209, 2009). No measured shift was compared for Li.", "limits": "There is no silicon channel, gate metal or fixed charge, and the layer was put at the interface by hand. The potentials have no explicit long-range electrostatics. PET-MAD's energies favour large dipoles more than r²SCAN's do, so it probably exaggerates differences between layers. The slab's free faces can set its gap. The melt's height is fixed by an assumed volume for each oxide, which the added thickness mostly repeats.", "note": "This is one small glass. Its step scatters from glass to glass by 0.6 to 1.2 V, depending on the layer, so only the mean of many is a prediction. A state's shares are as our DFT code divides it among the atoms, and another division would give other shares.", "caution": "Some of these results are doubtful; see the notes after them.", "zero_of_the_shifts": "The blank only adds HfO₂ to HfO₂, which should shift nothing, yet its vacuum step lies 0.26 ± 0.05 V from that of the stack with no layer, for an unknown cause. So the zero of these shifts is unsure by about that much, and those from the blank were mostly more negative than the measured ones.", "threshold_shift_of_all_cells_V": {"mean": -0.707, "standard_error": 0.075, "cells": 128, "mean_from_the_stack_with_no_layer": -0.443}, "r2SCAN": {"vacuum_step_hafnia_less_silica_eV": -1.273, "slab_gap_eV": 3.955, "highest_filled_state_shares": {"O": 0.93, "Si": 0.0, "Hf": 0.04, "Li": 0.01, "Dy": 0.01}, "lowest_empty_state_shares": {"O": 0.39, "Si": 0.0, "Hf": 0.61, "Li": 0.0, "Dy": 0.0}, "threshold_shift_V": 0.044, "largest_force_left_eV_per_angstrom": 0.27, "dopants": {"Dy": {"effective_coordination_number": 4.53, "oxygen_bond_angstrom": 2.194, "share_of_its_oxygens_on_Si": 0.2, "share_of_its_oxygens_on_Hf": 0.9}, "Li": {"effective_coordination_number": 3.27, "oxygen_bond_angstrom": 1.965, "share_of_its_oxygens_on_Si": 0.47, "share_of_its_oxygens_on_Hf": 0.6}}, "Si_O_Si_bridges": 45, "oxygens_on_one_Si": 6, "O_O_bonds": 0}, "structure_from_the_learned_potentials": {"cell_angstrom": [10.5, 10.5, 28.0], "elements": "O Si O O Si Si O O O O O Si O Si O Si O O Si O O O O Si Si O Si O Si O Si O O O Si Si O O Si O O O Si O Si O Si Si Si O O O Si Si O O O Si O O O O O O O Si O O O O O O O O O Hf Hf O O O O O O O O Hf O O O O O O O Hf O O O O O O Hf Hf O O O O Hf O Hf Hf O O O Hf Hf O O O O Hf O O O Hf O Hf O O O Hf Hf Hf O Hf O Hf O Hf Hf Hf Hf O O Hf Li O Li Dy Li Li Li Dy O O O O O Li", "tags": "10000011001001100010110110111100101010111001000100110000111000100000101021221112222212211222121221111221111112211112122111212222222222111122111111111111111111", "positions_angstrom": [[8.14, 10.04, 9.837], [5.124, 1.172, 6.321], [5.323, 3.706, 8.659], [8.865, 1.651, 6.024], [7.66, 2.62, 6.543], [10.136, 1.412, 6.994], [8.247, 1.639, 11.889], [3.607, 0.486, 10.551], [8.237, 4.099, 6.29], [4.528, 6.225, 8.665], [10.216, 9.092, 11.925], [8.641, 9.618, 8.151], [7.549, 8.554, 5.299], [3.221, 0.99, 12.043], [3.161, 2.63, 12.098], [0.167, 6.698, 8.685], [8.772, 8.165, 7.449], [3.753, 8.69, 9.126], [2.898, 9.967, 9.483], [9.89, 0.076, 7.872], [9.269, 3.366, 10.287], [6.542, 10.084, 12.022], [0.75, 8.021, 7.889], [9.697, 7.532, 11.611], [0.662, 10.245, 11.24], [2.434, 0.303, 8.185], [5.345, 9.768, 13.192], [4.377, 0.694, 13.166], [2.405, 3.735, 11.123], [3.43, 4.465, 10.146], [5.025, 7.752, 8.71], [9.002, 6.321, 5.481], [6.271, 1.572, 10.283], [10.246, 2.674, 8.023], [8.574, 3.293, 11.773], [6.013, 2.256, 8.856], [9.817, 3.766, 12.799], [3.163, 4.462, 7.262], [10.445, 2.465, 9.675], [1.735, 4.712, 12.221], [4.328, 8.589, 12.925], [3.552, 1.296, 5.941], [1.809, 5.321, 6.96], [10.447, 6.507, 12.706], [9.44, 5.14, 6.509], [1.423, 5.681, 8.512], [2.34, 0.419, 6.575], [0.406, 4.925, 13.14], [8.935, 7.883, 5.84], [7.305, 10.165, 7.426], [1.566, 9.408, 10.207], [7.373, 4.3, 11.941], [4.047, 4.688, 8.654], [1.264, 8.144, 6.34], [5.156, 1.198, 7.959], [0.493, 4.634, 6.239], [6.186, 7.704, 9.78], [7.372, 0.582, 10.982], [10.476, 0.976, 10.407], [9.471, 5.82, 7.986], [0.996, 1.225, 6.169], [10.416, 8.448, 5.436], [8.162, 7.322, 11.814], [2.024, 6.709, 6.093], [6.22, 2.295, 5.831], [6.49, 9.203, 6.378], [7.465, 2.416, 8.147], [5.609, 8.139, 7.234], [10.267, 7.102, 10.16], [2.268, 9.375, 6.052], [1.381, 3.033, 10.113], [5.518, 10.246, 5.644], [4.465, 5.091, 22.651], [2.984, 1.819, 15.773], [6.949, 10.34, 20.883], [8.424, 3.34, 22.27], [9.516, 6.832, 18.611], [5.204, 8.592, 18.995], [0.659, 5.15, 14.713], [1.699, 3.337, 20.884], [4.467, 8.589, 22.647], [6.946, 3.341, 20.887], [9.672, 3.349, 20.683], [4.467, 1.59, 22.648], [2.92, 10.007, 17.324], [5.834, 5.091, 21.178], [4.424, 10.342, 20.69], [5.49, 3.132, 16.899], [8.129, 0.139, 16.884], [1.699, 6.837, 20.886], [2.025, 1.585, 22.698], [9.719, 1.592, 22.636], [8.193, 3.203, 16.87], [0.586, 5.088, 21.169], [0.734, 3.35, 17.07], [7.279, 8.592, 22.698], [2.024, 5.085, 22.699], [0.358, 1.6, 18.985], [0.367, 10.417, 16.993], [5.663, 1.625, 19.101], [1.698, 1.478, 17.246], [0.589, 8.586, 21.167], [4.421, 6.842, 20.692], [5.58, 5.056, 19.041], [8.344, 8.464, 18.164], [5.875, 4.758, 14.827], [6.996, 1.681, 17.484], [0.236, 6.783, 16.951], [7.016, 8.968, 16.375], [0.589, 1.586, 21.166], [7.28, 1.589, 22.697], [2.878, 7.161, 17.429], [5.606, 0.105, 17.059], [9.468, 10.342, 18.477], [4.374, 3.387, 18.606], [2.025, 8.588, 22.698], [8.342, 5.681, 15.228], [6.948, 6.84, 20.888], [1.702, 10.338, 20.881], [1.684, 5.177, 16.73], [8.385, 1.646, 18.914], [5.9, 6.867, 16.85], [9.718, 5.093, 22.643], [9.622, 3.41, 18.472], [9.719, 8.589, 22.638], [8.425, 6.838, 22.271], [4.419, 3.346, 20.692], [9.672, 6.841, 20.682], [7.277, 5.09, 22.701], [3.17, 3.336, 22.276], [8.426, 10.339, 22.268], [5.836, 1.59, 21.176], [9.675, 10.341, 20.682], [3.172, 10.336, 22.274], [0.37, 8.62, 18.968], [7.097, 4.981, 16.454], [3.142, 1.726, 18.637], [4.565, 6.738, 18.426], [3.171, 6.836, 22.276], [5.837, 8.591, 21.176], [4.383, 10.47, 18.604], [8.348, 8.506, 15.169], [0.287, 5.091, 19.048], [1.491, 8.598, 17.019], [2.593, 8.554, 13.603], [1.391, 8.354, 15.1], [4.203, 0.145, 15.66], [9.92, 7.17, 14.853], [4.672, 6.213, 15.24], [7.043, 6.098, 10.77], [7.058, 8.527, 11.015], [4.257, 3.308, 14.827], [8.34, 5.292, 18.228], [3.188, 4.977, 15.485], [3.077, 4.781, 18.202], [5.894, 9.707, 14.72], [1.731, 0.344, 12.368], [7.266, 5.227, 13.572]]}, "structure_after_r2SCAN": {"cell_angstrom": [10.5, 10.5, 28.0], "elements": "O Si O O Si Si O O O O O Si O Si O Si O O Si O O O O Si Si O Si O Si O Si O O O Si Si O O Si O O O Si O Si O Si Si Si O O O Si Si O O O Si O O O O O O O Si O O O O O O O O O Hf Hf O O O O O O O O Hf O O O O O O O Hf O O O O O O Hf Hf O O O O Hf O Hf Hf O O O Hf Hf O O O O Hf O O O Hf O Hf O O O Hf Hf Hf O Hf O Hf O Hf Hf Hf Hf O O Hf Li O Li Dy Li Li Li Dy O O O O O Li", "tags": "10000011001001100010110110111100101010111001000100110000111000100000101021221112222212211222121221111221111112211112122111212222222222111122111111111111111111", "positions_angstrom": [[8.168, 10.081, 9.818], [5.124, 1.172, 6.321], [5.323, 3.706, 8.659], [8.865, 1.651, 6.024], [7.66, 2.62, 6.543], [10.136, 1.412, 6.994], [8.282, 1.799, 11.804], [3.622, 0.471, 10.525], [8.237, 4.099, 6.29], [4.528, 6.225, 8.665], [10.164, 9.179, 11.921], [8.641, 9.618, 8.151], [7.549, 8.554, 5.299], [3.215, 1.022, 11.992], [3.283, 2.656, 12.012], [0.167, 6.698, 8.685], [8.772, 8.165, 7.449], [3.753, 8.69, 9.126], [2.888, 9.963, 9.476], [9.89, 0.076, 7.872], [9.482, 3.514, 10.308], [6.639, 10.176, 11.971], [0.75, 8.021, 7.889], [9.629, 7.641, 11.494], [0.643, 10.318, 11.221], [2.434, 0.303, 8.185], [5.459, 9.771, 13.09], [4.312, 0.522, 13.078], [2.433, 3.708, 11.072], [3.437, 4.524, 10.147], [5.025, 7.752, 8.71], [9.002, 6.321, 5.481], [6.27, 1.598, 10.282], [10.246, 2.674, 8.023], [8.622, 3.459, 11.704], [6.013, 2.256, 8.856], [9.737, 4.005, 12.844], [3.163, 4.462, 7.262], [10.513, 2.485, 9.653], [1.681, 4.656, 12.125], [4.742, 8.374, 12.824], [3.552, 1.296, 5.941], [1.809, 5.321, 6.96], [10.543, 6.639, 12.418], [9.44, 5.14, 6.509], [1.423, 5.681, 8.512], [2.34, 0.419, 6.575], [0.41, 5.126, 13.047], [8.935, 7.883, 5.84], [7.305, 10.165, 7.426], [1.56, 9.428, 10.237], [7.408, 4.463, 11.684], [4.047, 4.688, 8.654], [1.264, 8.144, 6.34], [5.156, 1.198, 7.959], [0.493, 4.634, 6.239], [6.214, 7.713, 9.746], [7.446, 0.667, 10.934], [10.426, 0.997, 10.355], [9.471, 5.82, 7.986], [0.996, 1.225, 6.169], [10.416, 8.448, 5.436], [8.122, 7.382, 11.829], [2.024, 6.709, 6.093], [6.22, 2.295, 5.831], [6.49, 9.203, 6.378], [7.465, 2.416, 8.147], [5.609, 8.139, 7.234], [10.089, 7.296, 10.013], [2.268, 9.375, 6.052], [1.522, 2.912, 10.02], [5.518, 10.246, 5.644], [4.881, 5.862, 22.101], [3.36, 2.662, 15.273], [7.365, 11.111, 20.333], [8.84, 4.112, 21.72], [9.879, 7.596, 18.101], [5.645, 9.374, 18.375], [0.87, 5.608, 14.496], [2.115, 4.108, 20.334], [4.883, 9.36, 22.097], [7.362, 4.113, 20.337], [10.087, 4.12, 20.133], [4.883, 2.361, 22.098], [3.3, 10.777, 16.767], [6.25, 5.862, 20.628], [4.84, 11.114, 20.14], [5.89, 3.935, 16.343], [8.485, 0.837, 16.46], [2.115, 7.608, 20.336], [2.441, 2.356, 22.148], [10.135, 2.364, 22.086], [8.604, 3.952, 16.326], [1.002, 5.859, 20.619], [1.156, 4.086, 16.648], [7.695, 9.363, 22.148], [2.44, 5.856, 22.149], [0.777, 2.301, 18.468], [0.744, 11.174, 16.427], [6.086, 2.394, 18.552], [2.085, 2.226, 16.731], [1.005, 9.358, 20.617], [4.836, 7.614, 20.142], [5.99, 5.799, 18.518], [8.687, 9.228, 17.873], [6.241, 5.59, 14.321], [7.423, 2.445, 16.946], [0.572, 7.552, 16.45], [7.315, 9.601, 16.17], [1.005, 2.358, 20.616], [7.696, 2.361, 22.147], [3.218, 7.952, 17.019], [5.968, 0.959, 16.472], [9.883, 11.12, 17.965], [4.798, 4.137, 18.07], [2.441, 9.36, 22.148], [8.736, 6.321, 14.723], [7.364, 7.611, 20.338], [2.118, 11.109, 20.331], [2.027, 5.977, 16.276], [8.807, 2.445, 18.386], [6.37, 7.567, 16.451], [10.134, 5.864, 22.093], [10.01, 4.191, 17.931], [10.135, 9.36, 22.088], [8.841, 7.61, 21.721], [4.835, 4.117, 20.142], [10.088, 7.612, 20.132], [7.693, 5.861, 22.151], [3.586, 4.107, 21.726], [8.841, 11.11, 21.718], [6.252, 2.361, 20.626], [10.091, 11.112, 20.132], [3.587, 11.108, 21.724], [0.776, 9.388, 18.421], [7.453, 5.709, 15.951], [3.554, 2.492, 18.099], [4.945, 7.469, 17.912], [3.587, 7.608, 21.726], [6.253, 9.362, 20.626], [4.782, 11.253, 18.03], [8.684, 9.106, 14.999], [0.727, 5.884, 18.498], [1.859, 9.352, 16.492], [2.997, 8.168, 13.396], [1.763, 8.893, 14.602], [4.434, 0.904, 15.141], [10.231, 7.865, 14.398], [5.231, 7.244, 14.396], [7.008, 6.106, 10.57], [6.934, 8.544, 11.07], [4.565, 4.263, 14.385], [8.754, 6.013, 17.734], [3.482, 5.963, 14.913], [3.542, 5.539, 17.61], [6.02, 9.819, 14.579], [1.679, 0.522, 12.288], [7.656, 5.885, 13.09]]}, "notes_on_the_results": {"known_limit": "Where our DFT code holds a lanthanide's 4f shell in the core, it uses pslibrary's PAW files with an added f projector. That projector was set by agreement with VASP, so a repeat in VASP isn't wholly independent. "}, "run_times": ["melt and quench of 2 cells with the learned potential PET-MAD, 64 runs (158 atoms): 2,567 to 4,824 s each on 4 vCPUs (AMD EPYC, Intel Xeon).", "r²SCAN relaxation in our DFT code, 128 runs (158 atoms): 110 to 700 s each on 16 vCPUs (AMD EPYC, Intel Xeon).", "HSE06 single point in our DFT code, 4 runs (158 atoms): 462 to 659 s each on 16 vCPUs (AMD EPYC)."]}